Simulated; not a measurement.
{"formula": "CrRh4Zn3", "space_group": "P4/mmm", "property": "relaxed structure and formation energy", "method": {"name": "r²SCAN", "program": "dft", "known_error": "On magnetic metals in our tests, it missed measured formation enthalpies by 0.08 eV per atom and volumes by 2% on average. Its competing phases and elements may have used any of our builds. Put on one zero, their energies agreed within 0.13 meV per atom in nine of ten, but about one magnetic run in fifty ended in another state."}, "notes": ["A learned potential took the relaxation's first steps, and DFT finished it. No distortion of lower symmetry was looked for, except any that an order of spins or orbitals brings, so the crystal may be unstable against one.", "The hull is built from a list of measured and predicted phases of these elements, in the same method. Most of those were relaxed by a learned potential and then loosely by DFT, which in a few left the potential's cell as it was.", "In our tests the cohesive energies of 22 transition metals missed by 0.4 eV per atom on average, and a compound carries its elements' errors in proportion.", "The states at the Fermi level are averaged over about 0.1 eV.", "A label such as Zn1 counts that element's sites, in the structure's order.", "The formation energy is relative to antiferromagnetic bcc Cr, fcc Rh and hcp Zn.", "Our list of phases has no other structure of this formula, so none was compared.", "r²SCAN puts the magnetic metals Cr, Fe and Co too low in energy beside many of their compounds, so one that has been made can seem unstable, most of all where that element is among its competing phases. In our tests, the formation energies of CoSb, Co₂P, Zr₂Co, HfCo₂, FeGe, FeSi and Cr₃Si lay about 0.1 to 0.2 eV per atom above measured ones, but those of Pt's alloys with Cr or Fe (CrPt₃, FePt, FePt₃ and Fe₃Pt) lay about as far below.", "r²SCAN can give a metal moments that are too large, or that the real one lacks, and can choose the wrong order."], "values": {"formation_energy_eV_per_atom": -0.399, "energy_above_hull_meV_per_atom": 0, "cohesive_energy_eV_per_atom": 4.11, "band_gap_eV": 0.0, "states_at_fermi_level_per_eV_per_atom": 0.38, "unenhanced_sommerfeld_coefficient_mJ_per_K2_per_mol_of_atoms": 0.89, "density_g_per_cm3": 10.28, "volume_Å3_per_atom": 13.32, "magnetic_order": "antiferromagnetic", "kind_of_order_is_decided_in_this_method": true, "net_moment_μB_per_formula_unit": 0.0, "dimensions_of_bonding": 3, "is_polar": false, "nearest_neighbours_Å": {"Cr–Rh": 2.58, "Rh–Zn": 2.58}, "neighbours": {"Cr": "8 Rh at 2.58 Å and 6 Zn (4 at 2.98 and 2 at 3.00 Å)", "Rh": "2 Cr at 2.58 Å, 6 Zn (2 at 2.58 and 4 at 2.59 Å) and 6 Rh (4 at 2.98, 1 at 2.99 and 1 at 3.01 Å)", "Zn1": "8 Rh at 2.59 Å, 4 Zn at 2.98 Å and 2 Cr at 3.00 Å", "Zn2": "8 Rh at 2.58 Å, 4 Cr at 2.98 Å and 2 Zn at 3.00 Å", "Zn3": "8 Rh at 2.59 Å and 6 Zn (4 at 2.98 and 2 at 3.00 Å)"}, "lowest_mixture_of_other_formulas": [{"formula": "CrRh6Zn5", "space_group": "Cmmm", "share_of_atoms": 0.5, "formation_energy_eV_per_atom": -0.409, "structure_is_from": "Alexandria"}, {"formula": "CrRh3Zn2", "space_group": "Cmmm", "share_of_atoms": 0.5, "formation_energy_eV_per_atom": -0.377, "structure_is_by_analogy": true}], "energy_above_that_mixture_meV_per_atom": -6}, "structure": {"cell": {"a": 4.215, "c": 5.998}, "sites": [["Cr", "1a", 0, 0, 0], ["Rh", "4i", 0, 0.5, 0.2488], ["Zn", "1b", 0, 0, 0.5], ["Zn", "1c", 0.5, 0.5, 0], ["Zn", "1d", 0.5, 0.5, 0.5]], "relaxed_in": "r²SCAN", "before_relaxation": {"source": "a guess, made by putting other elements into another crystal's structure, and relaxing or resizing it with learned potentials", "space_group": "P4/mmm", "cell": {"a": 4.21, "c": 6.052}, "sites": [["Cr", "1a", 0, 0, 0], ["Rh", "4i", 0, 0.5, 0.2476], ["Zn", "1b", 0, 0, 0.5], ["Zn", "1c", 0.5, 0.5, 0], ["Zn", "1d", 0.5, 0.5, 0.5]]}}, "notes_on_the_results": {"notes": ["The relaxed crystal is itself among the listed phases, one built by analogy with a form of HoRh₄Zn₃."]}, "run_times": {"relaxation_and_ground_state": ["The learned potential PET-OMat, first guess at the structure, which DFT may not use (8 atoms): 8 s on 4 vCPUs (AMD EPYC).", "r²SCAN single point, 10 runs: from 8 s (8 atoms, 96 k-points, spin-polarised) to 26 s (8 atoms, 810 k-points, spin-polarised) on 4 vCPUs (AMD EPYC), summing to 2.9 min.", "r²SCAN single point, 3 runs (16 atoms, spin-polarised): from 14 s (250 k-points, light settings) to 18 s (432 k-points) on 16 vCPUs (AMD EPYC), summing to 50 s.", "r²SCAN relaxation, 2 runs (spin-polarised): 11 s (8 atoms, 384 k-points, 6 steps) and 15 s (16 atoms, 200 k-points, 4 steps) on 16 vCPUs (AMD EPYC).", "r²SCAN single point with band energies (16 atoms, 432 k-points, bands at 112 k-points, spin-polarised): 32 s on 16 vCPUs (AMD EPYC).", "Together these used 41 vCPU-minutes."]}}